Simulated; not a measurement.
{"formula": "Cs2Cu2ZrS4", "space_group": "C222", "property": "effective masses", "method": {"name": "r²SCAN+rVV10 without spin–orbit coupling or phonons, as the bare bands' conductivity masses, averaged over each edge's carriers at 300 K", "program": "The DFT code and BoltzTraP2 26.3.1", "known_error": "We have no test on bands as narrow as its holes', whose masses depend strongly on the functional, and whose real carriers often hop as small polarons, while in our tests the electrons' masses of 12 semiconductors were 8% off HSE06's."}, "notes": ["A carrier's mass is the harmonic mean over directions.", "The distance to the next band is the least at one k-point, among the states within 0.1 eV of the edge.", "Coordinates of k are in the reciprocal axes of the conventional cell.", "The remaining notes are on the crystal's structure and ground state.", "r²SCAN+rVV10 puts Cu's and Ag's filled d levels too high, so such a compound's gap is typically 0.6 to 1.1 eV too narrow, and can close."], "caution": "Some of these results are doubtful; see the notes after them.", "structure": {"cell": {"a": 5.738, "b": 13.876, "c": 5.742}, "sites": [["Cs", "4k", 0.25, 0.25, 0.2625], ["Cu", "2a", 0, 0, 0], ["Cu", "2c", 0.5, 0, 0.5], ["Zr", "2b", 0, 0.5, 0], ["S", "8l", 0.2512, 0.4078, 0.7501]], "relaxed_in": "r²SCAN+rVV10", "starting_structure": "a calculated one, made by putting other elements into a structure from the Materials Project or the Crystallography Open Database and relaxing it with the learned potential PET-OMat"}, "values": {"electron_mass_mₑ": 0.62, "electron_masses_by_direction_mₑ": {"along a": 0.44, "along c": 0.58, "along b": 1.2}, "electron_density_of_states_mass_mₑ": 0.65, "effective_density_of_conduction_states_at_300_K_per_cm3": 1.3e+19, "conduction_bottom_at": "zone-boundary point k = (0, 1, 0)", "distance_to_the_next_conduction_band_eV": 0.47, "hole_mass_mₑ": 4.4, "hole_masses_by_direction_mₑ": {"along b": 3.0, "along a": 4.8, "along c": 6.9}, "hole_density_of_states_mass_mₑ": 6.2, "effective_density_of_valence_states_at_300_K_per_cm3": 3.8e+20, "valence_top_at": "near k = (0, 0, 0.21)", "distance_to_the_next_valence_band_eV": 0.01}, "ground_state": {"method": "r²SCAN+rVV10", "program": "dft", "energy_above_hull_meV_per_atom": 44, "magnetic_order": "none"}, "notes_on_the_results": {"notes": ["HSE06 puts the valence top at zone-boundary point k = (0, 0, 0.5), so the holes' masses may differ from these."]}, "run_times": {"this_property": ["r²SCAN+rVV10 single point with band energies, 3 runs (9 atoms, 36 k-points): from 5 s (bands at 1 k-point) to 15 s (bands at 31 k-points) on 4 vCPUs, summing to 29 s.", "r²SCAN+rVV10 single point with band energies, 4 runs (9 atoms, 36 k-points): from 8 s (bands at 254 k-points) to 13 s (bands at 277 k-points) on 16 vCPUs (AMD EPYC), summing to 43 s.", "BoltzTraP2, band interpolation and Boltzmann transport (9 atoms, 4 bands, 572 irreducible k-points): 21 s on 4 vCPUs (AMD EPYC).", "Together these used 15 vCPU-minutes."]}}